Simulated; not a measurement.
{"formula": "ZnS", "space_group": "P6_3mc", "property": "the electronic and static permittivities, Born charges and optical vibrations at Γ", "method": {"name": "the dielectric response, starting from the crystal as relaxed in revPBE+D3", "program": "our DFT code", "run_in": "revPBE+D3", "as_run": ["Our DFT code calculated the response to a field and the vibrations at Γ by perturbation theory in revPBE+D3, for the relaxed crystal. The k-mesh may be coarse for the vibrations. It wasn't refined further, since a small error in their forces would change the static permittivity by under 4%."], "by_quantity": ["birefringence: revPBE+D3, of the electrons alone, at long wavelengths; in size", "refractive index: revPBE+D3, of the electrons alone, at long wavelengths"], "in_general": "Perturbation theory gives the electronic permittivity and, except in most magnets, the Born charges. Where it can't take the ground state's functional, another stands in. Harmonic vibrations give the ions' part. Against measurements, r²SCAN's electronic permittivity was typically 5% off (HSE06's 2%), at worst 31% high or 66% low, and the top frequency 3%. Across 120 crystals, r²SCAN's static permittivity was typically 4% off below 20, and 21% above. Our DFT code gives the electrons' response and force constants. A repeat uses VASP. Our own scripts take slopes where runs give only forces or Berry phases, impose symmetry and sum rules, find the modes, and apply Gonze and Lee's formulas."}, "notes": ["Our DFT code calculated the response to a field and the vibrations at Γ by perturbation theory in revPBE+D3, for the relaxed crystal. The k-mesh may be coarse for the vibrations. It wasn't refined further, since a small error in their forces would change the static permittivity by under 4%."], "structure": {"cell": {"a": 3.777, "c": 6.212}, "sites": [["Zn", "2b", "1/3", "2/3", 0], ["S", "2b", "1/3", "2/3", 0.3734]], "relaxed_in": "revPBE+D3", "starting_structure": "a measured one from the Crystallography Open Database"}, "values": {"electronic_permittivity": 5.74, "static_permittivity": 8.5, "refractive_index": 2.397, "birefringence": 0.028, "lowest_optical_vibration_at_Γ_in_cm⁻¹": 63, "highest_vibration_at_Γ_without_the_longitudinal_shift_in_cm⁻¹": 347, "highest_vibration_at_Γ_with_the_longitudinal_shift_in_cm⁻¹": 350}, "notes_on_the_results": {"notes": ["Electronic permittivity ε∞, with the ions held: 5.70 in the plane of a and b and 5.83 along c, with a mean of 5.74. Well below the gap and above the vibrations, the mean gives a refractive index of 2.397, and the birefringence is 0.028, with the higher index for a field along c.", "Born charges in e, as means over directions: Zn +1.93, S −1.93. For a shift and a field along c they are +2.00 and −2.00.", "Static permittivity, with the ions free and the cell held: 8.30 in the plane of a and b and 8.78 along c, with a mean of 8.46. Of the 2.72 that the ions add to the mean, 1.74 comes from the vibration at 287 cm⁻¹ (kinetic energy 67% S and 33% Zn) and 0.98 from that at 285 cm⁻¹ (67% S and 33% Zn). The polar vibrations' mean frequency, weighted by what each adds and taken over inverse squares, is 286 cm⁻¹.", "Optical vibrations at Γ, without the longitudinal shift, in cm⁻¹: 63 (×2), 199, 285*, 287* (×2), 296 (×2), 347. Those marked * are infrared-active. The lowest one's kinetic energy is 74% Zn and 26% S, and the highest one's 95% S. With the field that a long polar wave brings, the highest frequency in any direction is 350 cm⁻¹, and that vibration's kinetic energy is 67% S and 33% Zn."]}, "run_times": {"this_calculation": ["Our DFT code, revPBE+D3 DFPT Γ-point phonons, permittivity and Born charges with their ground state (4 atoms, 245 k-points, 384-point k-mesh for the field's response in a reduced basis): 1.7 min on 4 vCPUs (Intel Xeon)."]}}